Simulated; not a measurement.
{"formula": "Sm(NH2SO3)3·2H2O", "space_group": "P-1", "property": "electric field gradients and quadrupole couplings", "method": {"name": "r²SCAN+rVV10", "program": "our DFT code", "known_error": "In our tests on 74 crystals, 83 quadrupole couplings of various elements lay typically 10% from the measured ones, and within 25% four times in five, though small ones can be far off."}, "notes": ["The gradients are for atoms at rest. Vzz is the tensor's principal value of largest size. A coupling is the size of eQVzz/h, for the isotope's tabulated quadrupole moment Q (Stone, IAEA, INDC(NDS)-0833, 2021). A site's number counts its element's sites in the structure's order.", "Our tests had no ²H, and no ¹⁴N in a molecule. Where water or a CH₃, NH₃ or NH₄ group turns, a measured coupling is an average, and can be far smaller.", "Any hyperfine field from the 4f moments of Sm is left out.", "The remaining notes are on the crystal's structure and ground state.", "Sm is calculated as trivalent, with its 4f electrons held in the core, so their moment and levels are left out. Its PAW file is pslibrary's, regenerated with an added f projector that was set by agreement with VASP.", "Sm's empty 4f level may really lie below the conduction band, and narrow the gap.", "The gap in r²SCAN+rVV10 is usually too narrow, unless a real 4f level lies inside it."], "caution": "Some of these results are doubtful; see the notes after them.", "structure": {"cell": {"a": 7.733, "b": 8.908, "c": 9.094, "alpha": 117.66, "beta": 94.5, "gamma": 92.37}, "sites": [["Sm", "2i", 0.2227, 0.3773, 0.215], ["N", "2i", 0.2173, 0.9122, 0.254], ["N", "2i", 0.2326, 0.3302, 0.6946], ["N", "2i", 0.3209, 0.8665, 0.738], ["H", "2i", 0.1209, 0.9732, 0.3247], ["H", "2i", 0.1311, 0.2427, 0.6232], ["H", "2i", 0.1923, 0.4498, 0.7501], ["H", "2i", 0.2791, 0.0231, 0.1391], ["H", "2i", 0.3013, 0.0236, 0.9652], ["H", "2i", 0.3267, 0.3257, 0.8794], ["H", "2i", 0.3184, 0.9007, 0.3267], ["H", "2i", 0.3874, 0.7858, 0.7674], ["H", "2i", 0.3956, 0.9036, 0.6709], ["H", "2i", 0.5068, 0.3469, 0.9895], ["S", "2i", 0.1369, 0.7651, 0.6206], ["S", "2i", 0.1393, 0.7234, 0.1044], ["S", "2i", 0.3944, 0.3226, 0.5843], ["O", "2i", 0.0297, 0.2457, 0.9546], ["O", "2i", 0.0345, 0.7374, 0.7359], ["O", "2i", 0.0663, 0.88, 0.5638], ["O", "2i", 0.1202, 0.6058, 0.1754], ["O", "2i", 0.1737, 0.602, 0.4845], ["O", "2i", 0.2643, 0.6724, 0.9823], ["O", "2i", 0.3079, 0.0951, 0.0866], ["O", "2i", 0.323, 0.2884, 0.4169], ["O", "2i", 0.3806, 0.3439, 0.989], ["O", "2i", 0.4942, 0.1859, 0.5775], ["O", "2i", 0.4871, 0.4926, 0.6797]], "relaxed_in": "r²SCAN+rVV10", "starting_structure": "a calculated one from the Materials Project"}, "values": {"sites": {"Sm": {"Vzz_1e21_V_per_m2": null}, "N1": {"Vzz_1e21_V_per_m2": -8.32, "asymmetry": 0.48, "Vzz_axis": "at 67° to the line to its nearest atom, an H", "isotope": "14N", "quadrupole_coupling_size_MHz": 4.11, "highest_NQR_line_MHz": 3.58}, "N2": {"Vzz_1e21_V_per_m2": -8.51, "asymmetry": 0.44, "Vzz_axis": "at 67° to the line to its nearest atom, an H", "isotope": "14N", "quadrupole_coupling_size_MHz": 4.21, "highest_NQR_line_MHz": 3.62}, "N3": {"Vzz_1e21_V_per_m2": -8.55, "asymmetry": 0.38, "Vzz_axis": "at 66° to the line to its nearest atom, an H", "isotope": "14N", "quadrupole_coupling_size_MHz": 4.23, "highest_NQR_line_MHz": 3.57}, "H1": {"Vzz_1e21_V_per_m2": 3.15, "asymmetry": 0.16, "isotope": "2H", "quadrupole_coupling_size_MHz": 0.218, "highest_NQR_line_MHz": 0.172}, "H2": {"Vzz_1e21_V_per_m2": 3.22, "asymmetry": 0.15, "isotope": "2H", "quadrupole_coupling_size_MHz": 0.223, "highest_NQR_line_MHz": 0.175}, "H3": {"Vzz_1e21_V_per_m2": 3.4, "asymmetry": 0.15, "isotope": "2H", "quadrupole_coupling_size_MHz": 0.235, "highest_NQR_line_MHz": 0.185}, "H4": {"Vzz_1e21_V_per_m2": 3.11, "asymmetry": 0.13, "isotope": "2H", "quadrupole_coupling_size_MHz": 0.215, "highest_NQR_line_MHz": 0.168}, "H5": {"Vzz_1e21_V_per_m2": 3.4, "asymmetry": 0.12, "isotope": "2H", "quadrupole_coupling_size_MHz": 0.235, "highest_NQR_line_MHz": 0.183}, "H6": {"Vzz_1e21_V_per_m2": 3.16, "asymmetry": 0.15, "isotope": "2H", "quadrupole_coupling_size_MHz": 0.218, "highest_NQR_line_MHz": 0.172}, "H7": {"Vzz_1e21_V_per_m2": 3.2, "asymmetry": 0.14, "isotope": "2H", "quadrupole_coupling_size_MHz": 0.221, "highest_NQR_line_MHz": 0.173}, "H8": {"Vzz_1e21_V_per_m2": 3.45, "asymmetry": 0.12, "isotope": "2H", "quadrupole_coupling_size_MHz": 0.238, "highest_NQR_line_MHz": 0.186}, "H9": {"Vzz_1e21_V_per_m2": 3.37, "asymmetry": 0.14, "isotope": "2H", "quadrupole_coupling_size_MHz": 0.233, "highest_NQR_line_MHz": 0.183}, "H10": {"Vzz_1e21_V_per_m2": 3.64, "asymmetry": 0.14, "isotope": "2H", "quadrupole_coupling_size_MHz": 0.251, "highest_NQR_line_MHz": 0.197}, "S1": {"Vzz_1e21_V_per_m2": -1.97, "asymmetry": 0.99, "isotope": "33S", "quadrupole_coupling_size_MHz": 3.31, "highest_NQR_line_MHz": 1.91}, "S2": {"Vzz_1e21_V_per_m2": 1.86, "asymmetry": 0.72, "isotope": "33S", "quadrupole_coupling_size_MHz": 3.12, "highest_NQR_line_MHz": 1.69}, "S3": {"Vzz_1e21_V_per_m2": -2.26, "asymmetry": 0.74, "isotope": "33S", "quadrupole_coupling_size_MHz": 3.79, "highest_NQR_line_MHz": 2.06}, "O1": {"Vzz_1e21_V_per_m2": 13.3, "asymmetry": 0.2, "isotope": "17O", "quadrupole_coupling_size_MHz": 8.21, "highest_NQR_line_MHz": 2.44}, "O2": {"Vzz_1e21_V_per_m2": 13.4, "asymmetry": 0.11, "isotope": "17O", "quadrupole_coupling_size_MHz": 8.29, "highest_NQR_line_MHz": 2.48}, "O3": {"Vzz_1e21_V_per_m2": 12.6, "asymmetry": 0.14, "isotope": "17O", "quadrupole_coupling_size_MHz": 7.83, "highest_NQR_line_MHz": 2.34}, "O4": {"Vzz_1e21_V_per_m2": 13.4, "asymmetry": 0.08, "isotope": "17O", "quadrupole_coupling_size_MHz": 8.31, "highest_NQR_line_MHz": 2.49}, "O5": {"Vzz_1e21_V_per_m2": 13.5, "asymmetry": 0.12, "isotope": "17O", "quadrupole_coupling_size_MHz": 8.37, "highest_NQR_line_MHz": 2.5}, "O6": {"Vzz_1e21_V_per_m2": 12.7, "asymmetry": 0.24, "isotope": "17O", "quadrupole_coupling_size_MHz": 7.87, "highest_NQR_line_MHz": 2.33}, "O7": {"Vzz_1e21_V_per_m2": -12.6, "asymmetry": 0.81, "isotope": "17O", "quadrupole_coupling_size_MHz": 7.79, "highest_NQR_line_MHz": 2.13}, "O8": {"Vzz_1e21_V_per_m2": 13.4, "asymmetry": 0.11, "isotope": "17O", "quadrupole_coupling_size_MHz": 8.3, "highest_NQR_line_MHz": 2.49}, "O9": {"Vzz_1e21_V_per_m2": -13.9, "asymmetry": 0.71, "isotope": "17O", "quadrupole_coupling_size_MHz": 8.62, "highest_NQR_line_MHz": 2.39}, "O10": {"Vzz_1e21_V_per_m2": 12.6, "asymmetry": 0.13, "isotope": "17O", "quadrupole_coupling_size_MHz": 7.83, "highest_NQR_line_MHz": 2.34}, "O11": {"Vzz_1e21_V_per_m2": 13.3, "asymmetry": 0.15, "isotope": "17O", "quadrupole_coupling_size_MHz": 8.25, "highest_NQR_line_MHz": 2.46}}}, "ground_state": {"method": "r²SCAN+rVV10", "program": "our DFT code", "energy_above_hull_meV_per_atom": 70, "magnetic_order_without_4f_moments": "none"}, "notes_on_the_results": {"notes": ["In 10²¹ V/m², Vzz comes out as +6.38 (asymmetry 0.85) at Sm. That isn't given as a value, since the 4f electrons are frozen as a round shell, which leaves out their own gradient.", "By Löwdin's projections, N1's p orbital along the axis of Vzz holds 1.72 electrons, and the two across it 1.30 each on average; N2's p orbital along the axis of Vzz holds 1.73 electrons, and the two across it 1.30 each on average; N3's p orbital along the axis of Vzz holds 1.73 electrons, and the two across it 1.29 each on average. These counts move charge from anions to cations, so they compare only between sites with like neighbours, and to about 0.03 electron. In our tests such counts followed large changes of a gradient, but not always those of about 10%.", "Where the asymmetry is near 1, Vzz's sign and axis say little."]}, "run_times": {"this_property": ["Our DFT code, r²SCAN+rVV10 single point with electric field gradients (56 atoms, 80 k-points): 35 s on 16 vCPUs (AMD EPYC).", "Our DFT code, r²SCAN+rVV10 single point (56 atoms, 80 k-points): 48 s on 16 vCPUs (AMD EPYC).", "Together these used 22 vCPU-minutes."]}}